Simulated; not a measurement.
{"property": "capture of carriers at a defect's level", "host": "monoclinic HfO₂", "formula": "HfO2", "space_group": "P2_1/c", "defect": "Si on a site of Hf next to W on a site of Hf", "symbol": "Si_Hf–W_Hf", "level": "(0/-1)", "method": "Every value is calculated by DFT, and not measured, in our plane-wave PAW DFT code. Each is under its method's name: the screened hybrid HSE06; DD-r²SCAN, which is r²SCAN with a share of 1/ε∞ = 0.22 of unscreened exact exchange; the middle-range hybrid HISS; or plain r²SCAN, whose gap is too narrow. The cell has 144 sites, on r²SCAN's lattice, with one mean-value k-point and smooth cutoffs centred on 510 eV (HSE06 and HISS) and 540 eV (DD-r²SCAN and r²SCAN). Each charge's start came from a search of many sites, shapes and spins in r²SCAN and HSE06, on an earlier build. HSE06 relaxed those starts. To find two states that a downhill path joins, one charge's structure is then given the other charge and relaxed. Each method relaxed both states at those spins, and followed each along the line through the minima, with closed shells kept unpolarised. Lower electronic states were searched for at both minima's structures, and not at the other points. The points take a looser SCF tolerance than the default, which moved a test's energy by under 0.2 meV. Where the carrier leaves its orbital on the defect, the difference of the two curves is extended as a straight line. Levels have Kumagai and Oba's correction (Phys. Rev. B 89, 195205), and count from that method's own band edges. The ions beyond the cell are added, as a second vibration that a point charge displaces, to the relaxation energies, Huang–Rhys factors, light, barriers and cross-sections. Cross-sections follow Alkauskas, Yan and Van de Walle (Phys. Rev. B 90, 075202), on each method's anharmonic curves. All take HSE06's electron–phonon coupling with the bands within 26 meV of the edge, uncorrected for the cell's charge, and a point charge's Sommerfeld factor at HSE06's harmonic mean mass. That analysis is by our own code. There is no spin–orbit coupling, dispersion term, vibrational entropy or narrowing of the gap by vibrations.", "lab_check": {"result": "This kind missed most of the marks that were set before it was compared with measurements. Only its levels passed. The figures are HSE06's, mostly for Si, Ge and GaN, and no gate oxide or silicon nitride was checked.", "levels": "Passed in HSE06 and DD-r²SCAN, and missed in the other two. 55 of 57 were found, and missed by 0.13 eV on average (10% of the gap), and by up to 0.67. DD-r²SCAN's missed by 0.13, HISS's by 0.18 and r²SCAN's by 0.28. Differences within a host missed by 0.14 eV, which is 90% of their mean size, though those over 0.2 eV had the right sign in 93% of pairs. The only three in oxides (Ga₂O₃ and ZnO) were all about 0.4 eV too shallow (34 to 71% of their depth). HSE06's gaps of GaN and AlN are 8% too narrow, and the other hybrids' 5 to 16% too wide. Oxides' gaps may be further off.", "relaxation_energies": "Missed. 20 were too large by 0.17 eV on average (53% of the measured mean), as an offset and not a factor, and the other hybrids' were larger still. In GaN about 0.07 eV of that comes from how the measured ones are defined. Changes within a host were good to 28%, and those over 0.1 eV had the right sign in 96% of pairs. Ten phonon energies were 37% too low, largely as they leave out the ions beyond the cell.", "light": "Missed. All 16 energies were too low, by 0.45 eV on average (17%; DD-r²SCAN's missed by 12% and HISS's by 11%) and by up to 1.3 in ZnO, though changes over 0.2 eV within a host all had the right sign. Ten widths in GaN were within 11% on average, but their order was unreliable.", "cross_sections": "Missed badly. 30 of 44 got a value. The 16 that release under three times their relaxation energy were off by a median factor of 10, and by up to 10⁵. The other 14 were off by a median factor of about 6,000, and by up to 10¹⁰ or more, nearly all too low, as were all 7 at attractive centres.", "barriers": "Missed. The cross-sections' own had a value for only 11, which missed by 0.02 eV on average, or as much as their size. Of the 16 classical barriers on the curves, 8 were under 0.1 eV, and the rest were 0.12 to 2.3 eV. So a high barrier or a small cross-section here doesn't show that the real capture is slow."}, "known_error": "A random sample, of 69 levels of 25 defects, was repeated in HSE06 in a cell about twice as large, at one k-point. In gaps over 2 eV the levels moved by 0.3% of the gap on average, the relaxation energies by 1.5% of their mean and the barriers by 5% of theirs. In narrower gaps those were 1.3%, 7% and 27%, the last mostly in a few cases. Cross-sections typically moved under twofold, but at worst by over 10⁵ (in Ge). By the later, fuller set of those repeats, about one in nine distances between the minima, and one in seven Huang–Rhys factors, moved by 10% or more. Searching 26 crossings in all coordinates changed their barriers by about 20% of their mean, and lowered 5 by over 0.1 eV. In a small cell, VASP's HSE06 repeated 172 sums of the two relaxation energies to 0.3% of their mean in the wider gaps, and to 0.5% in the narrower. In one more it ended in another electronic state, and was 55% higher. A barrier that rests on an extended curve is rough. Searching 61 defects again, with three times the random moves, found a lower state at 7 of their 183 stable charges (4%).", "definitions": "Q is the mass-weighted distance along the straight line from the higher charge's minimum (x = 0) to the lower's (x = 1). A charge's relaxation energy is its energy at the other's structure above its own minimum. Its phonon energy is from the cell's curvature along Q about that minimum, and its Huang–Rhys factor counts the phonons in its relaxation. A barrier on the curves is the least classical energy at which the two states meet, with the carrier at its band's edge. Tunnelling or a crossing off the line can make a real activation energy far lower, and a repulsive centre's field adds to it. Marcus's is (released − λ)²/4λ, for the mean relaxation energy λ, where the two are within twofold. A capture is inverted if it releases more than the final charge's relaxation energy. Light's energies are vertical ones, between the level and that band's edge. They're given where they lie in the gap and both charges keep the carrier on the defect, and don't show that it glows. A width is at half height, for a Gaussian. It takes one vibration along the line for all those in the cell, and so is narrower than they would give wherever soft and stiff ones both take part. A cross-section is for direct capture by many phonons alone, into one final structure, and is the coefficient over √(3kT/m), with the density-of-states mass. It leaves out capture through excited or hydrogen-like states, other vibrations, Auger capture and light, so a real one can be far larger. The carrier is taken to be in its band, though many oxides trap holes by themselves. A host's atom between the sites, with an empty site beside it, has sometimes just swung aside by about 1 Å, with its bonds whole. A small v is a vacancy.", "notes_with_values_in_HSE06_unless_they_name_another_method": ["In this host HSE06 traps a hole with no defect, about 0.11 eV from its band's edge. So a defect binds one only by as much as its level is deeper than that.", "Some of these results are doubtful; see the notes after them."], "band_gap_eV": {"HSE06": 5.72, "DD-r²SCAN": 6.58, "HISS": 6.58, "r²SCAN": 4.59}, "level_above_valence_band_eV": {"HSE06": 3.73, "DD-r²SCAN": 4.05, "HISS": 4.17, "r²SCAN": 3.07}, "distance_between_the_minima_u½Å": {"HSE06": 1.45, "DD-r²SCAN": 1.48, "HISS": 1.45, "r²SCAN": 1.36}, "longest_move_of_an_atom_Å": {"HSE06": 0.11, "DD-r²SCAN": 0.12, "HISS": 0.12, "r²SCAN": 0.1}, "part_of_each_relaxation_energy_from_ions_beyond_the_cell_eV": 0.28, "states": [{"charge": 0, "net_spin_μB": 2, "structure_in_HSE06": "One W lies on a 7-fold site of Hf, with 7 O at 1.93 to 2.17 Å. One Si lies 0.62 Å from a 7-fold site of Hf, with 3 O at 1.66 to 1.69 Å. Those two atoms are 4.21 Å apart."}, {"charge": -1, "net_spin_μB": 1, "structure_in_HSE06": "One W lies on a 7-fold site of Hf, with 7 O at 2.03 to 2.18 Å. One Si lies 0.60 Å from a 7-fold site of Hf, with 3 O at 1.67 to 1.70 Å. Those two atoms are 4.20 Å apart."}], "electron_capture": {"reaction": "Si_Hf–W_Hf(0) + e⁻ → Si_Hf–W_Hf(-1)", "centre": "neutral", "energy_released_eV": {"HSE06": 1.98, "DD-r²SCAN": 2.53, "HISS": 2.4, "r²SCAN": 1.51}}, "hole_capture": {"reaction": "Si_Hf–W_Hf(-1) + h⁺ → Si_Hf–W_Hf(0)", "centre": "attractive", "energy_released_eV": {"HSE06": 3.73, "DD-r²SCAN": 4.05, "HISS": 4.17, "r²SCAN": 3.07}}, "agreement_between_methods": {"the_level_lies": {"in the gap's upper half": "HSE06, DD-r²SCAN, HISS and r²SCAN"}}, "atoms_in_HSE06": {"bonds_and_near_distances_that_change_most_Å_from_0_to_-1": ["O4–W1 1.932 → 2.033", "Hf2–O8 2.358 → 2.263", "O6–W1 2.008 → 2.091", "Hf3–O4 2.137 → 2.056", "Hf1–O4 2.218 → 2.139", "O6–Hf4 2.095 → 2.027"], "columns": "atom | place at x = 0, in Å from the defect's middle | move to x = 1, in Å | moments at x = 0 and 1, in μB | Bader charges likewise", "nearest_atoms": ["W1 | 0.08 1.58 1.38 | 0.03 0.00 0.00 | 0.79 1.51 | 2.88 2.49", "Si1 | -0.08 -1.58 -1.38 | 0.01 0.01 0.01 | 0.55 -0.55 | 2.52 2.50", "O1 | -0.70 -2.86 -0.52 | -0.01 0.01 0.01 | 0.05 -0.06 | -1.54 -1.55", "O2 | -1.28 -0.43 -1.45 | 0.00 0.01 -0.01 | 0.06 -0.05 | -1.53 -1.53", "O3 | -0.30 -2.10 -2.97 | 0.00 -0.01 0.00 | 0.04 -0.05 | -1.53 -1.53", "O4 | -1.54 0.54 1.18 | -0.07 -0.02 -0.03 | 0.01 0.04 | -1.28 -1.32", "O5 | 1.13 0.23 0.37 | 0.03 -0.07 -0.04 | 0.06 0.01 | -1.29 -1.32", "O6 | -1.05 3.10 2.06 | -0.07 0.01 0.06 | 0.03 0.06 | -1.31 -1.33", "O7 | -0.66 2.22 -0.42 | 0.00 0.02 0.00 | 0.02 0.03 | -1.30 -1.32", "O8 | 1.54 2.75 0.49 | 0.10 -0.01 -0.06 | 0.01 0.04 | -1.35 -1.37", "O9 | 0.63 0.15 2.81 | 0.03 -0.01 0.04 | 0.03 0.04 | -1.35 -1.37", "O10 | 1.16 2.58 2.97 | 0.01 0.03 0.01 | 0.02 0.03 | -1.36 -1.38", "O11 | 2.17 -2.64 -2.32 | 0.01 -0.01 -0.01 | 0.03 -0.03 | -1.38 -1.38", "O12 | 1.67 0.23 -2.46 | 0.00 0.00 -0.01 | 0.03 -0.03 | -1.36 -1.36", "Hf1 | -2.41 1.20 -0.75 | 0.01 -0.01 0.03 | 0.01 0.01 | 2.79 2.78", "Hf2 | 2.67 1.12 -0.78 | -0.01 0.00 0.01 | 0.02 0.00 | 2.78 2.77", "Hf3 | -2.83 -1.01 1.87 | 0.01 0.03 -0.02 | 0.01 0.01 | 2.78 2.76", "Hf4 | -2.83 4.18 1.83 | 0.01 -0.01 0.02 | 0.01 0.01 | 2.77 2.76"]}, "host_crystal": {"primitive_cell_Å": ["5.1136 0.0000 -0.0068", "0.0000 5.1816 0.0000", "-0.8647 0.0000 5.2237"], "supercell_matrix": [[-1, 2, -1], [1, 2, 1], [2, -1, -1]], "nearest_image_Å": 12.4, "means_over_directions_in_r²SCAN": {"optical_permittivity": 4.55, "static_permittivity": 17.6, "mean_longitudinal_optical_phonon_meV": 83}, "masses_of_one_band_and_valley_in_HSE06": {"electron": {"density_of_states": 1.6, "harmonic_mean": 1.3}, "hole": {"density_of_states": 3.1, "harmonic_mean": 2.7}}}, "notes_on_the_results": {"notes_with_values_in_HSE06_unless_they_name_another_method": ["This Si_Hf–W_Hf(0) lies 1.01 eV above the lowest that was found at that charge, and so is metastable. The level between the two charges' lowest states is at 4.75 eV from the valence band's edge.", "Si_Hf–W_Hf(-1) has opposed moments, and may be a broken-symmetry stand-in for its true spin state.", "In HSE06, DD-r²SCAN, HISS and r²SCAN the carrier couldn't be followed, since in HSE06 another atom's moment also reverses between the two states, so there are no curves."]}, "run_times": ["HSE06 relaxation and search for lower electronic states in our DFT code, 4 runs (144 atoms): 31 to 82 s each on one H100.", "HSE06 in our DFT code: both charges' relaxations, the points of both curves, and the searches for lower electronic states (144 atoms): 350 s on one H100.", "HSE06 relaxation of the perfect supercell, and band edges in the primitive cell, in our DFT code (144 atoms): 19 s on one H200.", "HSE06 electron–phonon couplings with the band edges in our DFT code (144 atoms): 244 s on one H100.", "DD-r²SCAN in our DFT code: both charges' relaxations, the points of both curves, and the searches for lower electronic states (144 atoms): 523 s on one H100.", "DD-r²SCAN relaxation of the perfect supercell, and band edges in the primitive cell, in our DFT code (144 atoms): 17 s on one H200.", "HISS in our DFT code: both charges' relaxations, the points of both curves, and the searches for lower electronic states (144 atoms): 471 s on one H100.", "HISS relaxation of the perfect supercell, and band edges in the primitive cell, in our DFT code (144 atoms): 49 s on one H200.", "r²SCAN in our DFT code: both charges' relaxations, the points of both curves, and the searches for lower electronic states (144 atoms): 1,826 s on 32 vCPUs (AMD EPYC 9755).", "r²SCAN relaxation of the perfect supercell, and band edges in the primitive cell, in our DFT code (144 atoms): 20 s on 32 vCPUs (AMD EPYC)."]}